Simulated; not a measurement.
{"formula": "Rb2LiCrO4", "space_group": "Fddd", "property": "electric field gradients and quadrupole couplings", "method": {"name": "r²SCAN+U (U = 1 eV on Cr)", "program": "dft", "known_error": "In our tests on 74 crystals, none a known magnet or with a U, 83 quadrupole couplings lay typically 10% from the measured ones, but small ones can be far off, and in four salts with nearly degenerate d orbitals Fe's Mössbauer splittings were mostly 1.6 to 3 times too large."}, "notes": ["The gradients are for atoms at rest. Vzz is the tensor's principal value of largest size. A coupling is the size of eQVzz/h, for the isotope's tabulated quadrupole moment Q (Stone, IAEA, INDC(NDS)-0833, 2021).", "The gradients are those of the magnetic state, whose order, uneven filling of the orbitals or slight distortion can give a site a gradient or an asymmetry that the structure's symmetry forbids. Where it makes a site's atoms differ, the largest is given. An NQR line leaves out the hyperfine field of that order, which would split it.", "The remaining notes are on the crystal's structure and ground state.", "r²SCAN+U can choose the wrong magnetic order, or give one to a crystal that really has none."], "caution": "Some of these results are doubtful; see the notes after them.", "values": {"sites": {"Rb": {"Vzz_1e21_V_per_m2": 5.78, "asymmetry": 0.58, "isotope": "87Rb", "quadrupole_coupling_size_MHz": 18.6, "highest_NQR_line_MHz": 9.84}, "Li": {"Vzz_1e21_V_per_m2": -0.066, "asymmetry": 0.11, "Vzz_axis": "along b", "isotope": "7Li", "quadrupole_coupling_size_MHz": 0.064, "highest_NQR_line_MHz": 0.032}, "Cr": {"Vzz_1e21_V_per_m2": 5.79, "asymmetry": 0.67, "isotope": "53Cr", "quadrupole_coupling_size_MHz": 21.0, "highest_NQR_line_MHz": 11.3}, "O": {"Vzz_1e21_V_per_m2": -4.17, "asymmetry": 0.89, "isotope": "17O", "quadrupole_coupling_size_MHz": 2.58, "highest_NQR_line_MHz": 0.694}}}, "structure": {"origin_choice": 2, "cell": {"a": 4.825, "b": 11.683, "c": 20.021}, "sites": [["Rb", "16g", 0.125, 0.125, 0.2981], ["Li", "8a", 0.125, 0.125, 0.125], ["Cr", "8b", 0.125, 0.125, 0.625], ["O", "32h", 0.0965, 0.2913, 0.8302]], "relaxed_in": "r²SCAN+U (U = 1 eV on Cr)", "starting_structure": "a calculated one from the Alexandria database"}, "ground_state": {"method": "r²SCAN+U", "program": "dft", "energy_above_hull_meV_per_atom": 78, "magnetic_order": "antiferromagnetic", "kind_of_order_is_decided_in_this_method": false}, "notes_on_the_results": {"notes": ["Where the asymmetry is near 1, Vzz's sign and axis say little.", "The remaining notes are on the crystal's structure and ground state.", "The magnetic order is undecided, since the lowest states are too close to rank with confidence.", "The gap depends on the order: in r²SCAN+U and on the same k-points, another state, with a net moment of 1.0 μB per formula unit, has a gap that is 0.26 eV narrower.", "The electrons with a U may settle in several states, and this is the lowest that a search found in this cell.", "In our tests on oxides of tetravalent or pentavalent Cr, so narrow a gap in r²SCAN with a U was typically a quarter of HSE06's. So it may be several times too narrow, though the only one that we could set against measurement was too wide."]}, "run_times": {"this_property": ["r²SCAN+U single point with electric field gradients (32 atoms, 80 k-points, spin-polarised): 87 s on 16 vCPUs (Intel Xeon)."]}}